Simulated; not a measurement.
{"formula": "CaRuO3", "space_group": "Pnma", "property": "lattice thermal conductivity", "of": {"temperature_K": 600}, "method": {"name": "the phonons' Boltzmann equation with three-phonon, four-phonon and isotope scattering but none by electrons or spins, and wave-like tunnelling between branches, on forces from r²SCAN", "program": "The DFT code, phono3py 4.13 and FourPhonon 1.3, with our own scripts for the force constants", "known_error": "In our test on six metals, against the lattice's part in published calculations that have the electrons' scattering, three came within 15% and three were about 2 to 4 times too high, and four carbides and nitrides that we checked for their high values were 4 to 9 times too high."}, "notes": ["The conductivity is a mean over directions, for the perfect lattice as it is at 0 K, whether or not that survives to this temperature.", "The force constants were fitted to the forces in 70 randomly displaced supercells, without the long-range forces of Born charges, which need a gap.", "The forces are those of the ferromagnetic state that was calculated, at 0 K. Heat that the spins carry is left out, and so is their scattering of phonons. That scattering would lower the lattice's part, above all where the spins are disordered.", "In r²SCAN the crystal has no gap, or one of under 0.1 eV. Heat that electrons carry, which is most of a good metal's, is left out, and so is their scattering of phonons. In our test, InAs, InSb and black phosphorus, whose calculated gaps are under 0.1 eV, came within 13% of their measured conductivities. Cu, TiC and θ-TaN came within 15% of the lattice's part in published calculations that have that scattering, but W was 4 times as high. Al was about 2 to 3.5 times as high as published even without it. TiN, HfN, TaC and NbC, which were checked for their high values, were 4 to 9 times as high as published lattice parts.", "The strongest bonds set the cubic forces' share, which says little of a loosely held atom.", "The carriers' medians are weighted by the heat that each mode carries, and that of the free path needn't be the product of the other two. These medians follow whichever modes still carry the heat, so more scattering can raise them.", "Branches are counted from the lowest at each wavevector.", "The phonons' mesh has 315 wavevectors, and a listed mode's share of the heat is that of all its equivalent wavevectors together. The modes nearest Γ also stand for the longer waves that the mesh misses, so their shares, and those of the lowest frequencies, depend on the mesh.", "Tunnelling between branches is in the conductivity, and is left out of the shares of the heat and of the medians. Tunnelling isn't calculated again for any figure in grains, with one isotope or without four-phonon scattering.", "The grains' walls are taken to scatter every phonon.", "The heat capacity and the diffusivity too are the vibrations' alone.", "The supercells' electrons are smeared by 0.2 eV, which weakens any anomaly that comes from the Fermi surface.", "Wavevectors q are in the reciprocal axes of the conventional cell.", "The remaining notes are on the crystal's structure and ground state.", "Without a U, r²SCAN can turn an insulating oxide or halide with moments into a metal.", "r²SCAN can give a metal moments that are too large, or that the real one lacks, and can choose the wrong order."], "caution": "The crystal's structure or ground state is in some doubt; see the notes after the results.", "values": {"conductivity_W_per_m_K": 4.3, "conductivity_by_axis_W_per_m_K": {"a": 4.5, "b": 4.3, "c": 4.0}, "isotopically_pure_conductivity_W_per_m_K": 4.3, "conductivity_in_100_nm_grains_W_per_m_K": 3.5, "lattice_thermal_diffusivity_mm2_per_s": 1.2, "isochoric_heat_capacity_MJ_per_m3_K": 3.44, "heat_carriers": {"median_free_path_nm": 15, "median_speed_km_per_s": 3.6, "median_lifetime_ps": 3.6, "percent_of_heat_capacity_that_carries_half_the_heat": 0.81}, "frequency_below_which_heat_is_carried_cm-1": {"50%": 86, "90%": 227}, "percent_of_heat_by_frequency_cm-1": {"0 to 50": 20, "50 to 100": 39, "100 to 150": 22, "150 to 200": 6, "200 to 250": 5, "250 to 300": 2, "300 to 350": 2, "over 350": 4}, "percent_of_heat_by_branch": {"1": 25, "2": 20, "3": 27, "4": 3, "5": 4, "6": 1, "7 to 60": 20}, "modes_that_carry_the_most_heat": [{"branch": 3, "at": "q = (1/7, 0, 0)", "equivalent_wavevectors": 2, "frequency_cm-1": 64, "speed_km_per_s": 7.2, "lifetime_ps": 10, "percent_of_heat": 3.5}, {"branch": 3, "at": "q = (0, 0, 1/9)", "equivalent_wavevectors": 2, "frequency_cm-1": 49, "speed_km_per_s": 6.9, "lifetime_ps": 15, "percent_of_heat": 3.4}, {"branch": 3, "at": "q = (1/7, 1/5, 1/9)", "equivalent_wavevectors": 8, "frequency_cm-1": 104, "speed_km_per_s": 6.8, "lifetime_ps": 3.6, "percent_of_heat": 3.1}, {"branch": 3, "at": "q = (1/7, 1/5, 0)", "equivalent_wavevectors": 4, "frequency_cm-1": 91, "speed_km_per_s": 7.1, "lifetime_ps": 5.4, "percent_of_heat": 2.9}, {"branch": 3, "at": "q = (0, 1/5, 0)", "equivalent_wavevectors": 2, "frequency_cm-1": 68, "speed_km_per_s": 7.4, "lifetime_ps": 7.7, "percent_of_heat": 2.8}, {"branch": 3, "at": "q = (0, 1/5, 1/9)", "equivalent_wavevectors": 4, "frequency_cm-1": 80, "speed_km_per_s": 6.9, "lifetime_ps": 5.7, "percent_of_heat": 2.7}, {"branch": 3, "at": "q = (1/7, 0, 1/9)", "equivalent_wavevectors": 4, "frequency_cm-1": 85, "speed_km_per_s": 7.1, "lifetime_ps": 5.3, "percent_of_heat": 2.7}, {"branch": 1, "at": "q = (1/7, 0, 1/9)", "equivalent_wavevectors": 4, "frequency_cm-1": 37, "speed_km_per_s": 3.4, "lifetime_ps": 16, "percent_of_heat": 1.9}], "heat_capacity_weighted_anharmonic_linewidth_percent_of_frequency": 3.5, "cubic_forces_at_classical_thermal_displacements_percent_of_harmonic": 24, "four_phonon_percent_of_heat_carrying_phonons_scattering": 14, "tunnelling_percent_of_conductivity": 15}, "structure": {"cell": {"a": 5.548, "b": 7.655, "c": 5.337}, "sites": [["Ca", "4c", 0.0599, 0.25, 0.4836], ["Ru", "4a", 0, 0, 0], ["O", "4c", 0.4734, 0.25, 0.5963], ["O", "8d", 0.2023, 0.5481, 0.6975]], "relaxed_in": "r²SCAN", "starting_structure": "a measured one from the Crystallography Open Database"}, "ground_state": {"method": "r²SCAN", "program": "dft", "energy_above_hull_meV_per_atom": 0, "magnetic_order": "ferromagnetic"}, "notes_on_the_results": {"notes": ["The conductivity would be 16% higher without four-phonon scattering, and unchanged in the relaxation-time approximation.", "Our own correction for the longest sound waves, which phono3py's mesh samples poorly, gives 13% of the conductivity.", "A separate calculation of its harmonic spectrum, by frozen waves, found no imaginary mode at its own wavevectors.", "The remaining notes are on the crystal's structure and ground state.", "The ground state leaves out spin–orbit coupling, which is strong on Ru, and can change or remove the moments, and with them the order and any gap."]}, "run_times": {"this_property": ["Drawing of randomly displaced supercells: 2 s on 4 vCPUs (AMD EPYC).", "r²SCAN single point, 74 runs (spin-polarised): from 55 s (60 atoms, 30 k-points) to 5.2 min (100 atoms, 48 k-points) on 16 vCPUs (AMD EPYC), summing to 2.5 h.", "phono3py and FourPhonon, phonon Boltzmann transport with three-phonon scattering and randomly sampled four-phonon processes, after a fit of force constants to given forces (20 atoms, 315 three-phonon q-points): 7.1 min on 16 vCPUs (AMD EPYC).", "Together these used 43 vCPU-hours."]}}